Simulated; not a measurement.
{"formula": "NiRh2B", "space_group": "Pnma", "property": "plasma frequency and Fermi velocity", "method": {"name": "r²SCAN", "program": "The DFT code and BoltzTraP2 26.3.1", "known_error": "In our tests on 28 metals, its plasma frequencies missed the measured ones by 13% in the median and were mostly too high, most of all in the magnets Fe and FeSn, at 1.7 and 2.6 times the measured."}, "notes": ["BoltzTraP2 interpolated the bands from 510 irreducible k-points. The sums over the Fermi surface are at 300 K, without spin–orbit coupling. The plasma frequency is Drude's, unscreened. All electrons are taken to have one mean free path λ, which isn't calculated. Correlations that make electrons heavier are left out.", "These are the figures of the magnetic order that is given, and can change much with that order.", "The remaining notes are on the crystal's structure and ground state.", "r²SCAN can give a metal moments that are too large, or that the real one lacks, and can choose the wrong order."], "values": {"plasma_frequency_eV": 3.42, "rms_fermi_velocity_1e5_m_per_s": 2.89, "resistivity_times_mean_free_path_1e-16_ohm_m2": 15.1, "lowest_plasma_frequency_eV": 3.36, "highest_plasma_frequency_eV": 3.52, "resistivity_times_mean_free_path_along_best_axis_1e-16_ohm_m2": 12.8, "resistivity_times_mean_free_path_along_worst_axis_1e-16_ohm_m2": 17.1, "spin_polarisation_of_current_percent": 38}, "structure": {"cell": {"a": 5.661, "b": 5.65, "c": 5.701}, "sites": [["Ni", "4c", 0.002, 0.25, -0.001], ["Rh", "8d", 0.1657, 0.002, 0.6726], ["B", "4c", 0.1184, 0.25, 0.3777]], "relaxed_in": "r²SCAN", "starting_structure": "a calculated one from the Alexandria database"}, "ground_state": {"method": "r²SCAN", "program": "dft", "energy_above_hull_meV_per_atom": 21, "magnetic_order": "ferromagnetic"}, "notes_on_the_results": {"notes": ["The plasma frequency is 3.52 eV along b, 3.38 along a and 3.36 along c, with a root mean square of 3.42.", "The resistivity times λ is 12.8 × 10⁻¹⁶ Ω m² along b, 16.1 along a and 17.1 along c, with a harmonic mean of 15.1.", "The mean plasma frequency is 2.84 eV for the majority spin and 1.91 eV for the minority spin, which add in squares. In these sums the two spins have 0.13 and 0.48 states per eV and atom, with root-mean-square velocities of 5.25 and 1.81 × 10⁵ m/s. With one relaxation time, the current's spin polarisation is 38%, in favour of the majority spin."]}, "run_times": {"this_property": ["r²SCAN single point with band energies, 6 runs (16 atoms, 504 k-points, spin-polarised): from 41 s to 2.0 min (both of those: bands at 320 k-points) on 16 vCPUs, summing to 6.2 min.", "BoltzTraP2, band interpolation and Boltzmann transport, 3 runs (16 atoms, 22 bands): from 7 s (80 irreducible k-points) to 8 s (510 irreducible k-points) on 4 vCPUs (AMD EPYC), summing to 22 s.", "Together these used 1.7 vCPU-hours."]}}